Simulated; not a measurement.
{"formula": "GeS", "space_group": "P2_1/m", "property": "point defect", "of": {"defect": "Li on Ge's site"}, "method": {"name": "r²SCAN+rVV10 supercell at one k-point, searched from several starting structures in PBEsol, corrected for its size, and set against HSE06's band edges", "program": "VASP 6.6.1, with our DFT code for the band edges and the permittivity, and pydefect 0.10.1 for the correction", "known_error": "Twenty-four acceptors' levels were 0.26 eV from measured ones on average, and mostly too deep; formation energies were 0.5 eV off for Schottky and Frenkel pairs, nearly all in halides, and a like calculation of neutral oxygen vacancies was 0.8 eV off."}, "notes": ["Charges from +1 to −1 were calculated, in a supercell of 48 atoms whose images lie 10.6 Å apart. There, at one mean-value k-point, away from Γ, VASP relaxed ten defect structures with PBEsol, and then, with r²SCAN+rVV10, the best at each charge that the defect held. A relaxation stops, often at its first step in the second functional, once it is predicted to gain under 4 meV more in the first or 8 meV in the second, and that gain is counted. One that runs out of steps may have up to 50 meV left. The size correction (after Kumagai and Oba) uses a static permittivity of 10 to 40 by axis.", "Only the nearest neighbours are listed, so longer bonds may be left out."], "caution": "Some of these results are doubtful; see the notes after them.", "values": {"host_band_gap_eV": 0.47, "stable_charges": [0, -1], "transition_levels": [{"charges": "0/-1", "above_valence_band_eV": 0.01, "below_conduction_band_eV": 0.46, "kind": "shallow acceptor"}], "formation_energy_with_fermi_level_at_valence_band_top_eV": {"+1": 1.26, "0": 0.63, "-1": 0.64}, "formation_energy_with_fermi_level_in_mid_gap_eV": 0.4, "growth_for_these_energies": {"favours_the_defect": "most", "chemical_potentials_from_elements_at_0_K_eV": {"Li": -2.18, "Ge": 0.0}, "in_equilibrium_with": ["the phases into which the crystal would decompose, in its place", "elemental Ge", "solid GeS₂ from the Materials Project", "solid Li₂GeS₃ (structure by analogy)"]}}, "structure": {"cell": {"a": 4.495, "b": 3.636, "c": 5.639, "beta": 110.66}, "sites": [["Ge", "2e", 0.2421, 0.25, 0.389], ["S", "2e", 0.1326, 0.25, 0.7771]], "relaxed_in": "r²SCAN+rVV10", "starting_structure": "a calculated one from the Alexandria database"}, "ground_state": {"method": "r²SCAN+rVV10", "program": "our DFT code", "energy_above_hull_meV_per_atom": 50, "magnetic_order": "none"}, "notes_on_the_results": {"notes": ["The perfect crystal gains by a distortion that a defect or a carrier set off in another calculation, so it is probably unstable at 0 K, and these numbers are for the undistorted form.", "Aligned by the mean electrostatic potential, HSE06's valence-band top lies 0.11 eV below r²SCAN+rVV10's, and its conduction-band bottom 0.18 eV above r²SCAN+rVV10's, whose gap is 0.18 eV with the supercell's settings. Unless it is said below, a deep level stays put while those edges move, so its depth changes by that edge's shift.", "The level (0/−1) is shallow: no deeper state of its hole was found by a search that began in PBEsol, and a hydrogen-like model with a calculated band mass of 0.21 free-electron masses binds it by under 0.01 eV. No positive state was found to be stable in the gap (though the crossing (+1/−1) lies only 0.31 eV inside the valence band).", "At a charge of −1, it has 3 S at 2.35 to 2.70 Å, where Ge had 3 S at 2.42 Å and 2 Ge at 2.86 Å (of which 2 Ge are now 3.26 to 3.36 Å away and 1 S is now 3.11 Å away), and lies 0.7 Å off the site.", "At a charge of +1 it or the atoms near it can rearrange, but the best such structure that was found misses being stable by 0.64 eV where it comes nearest: it has 3 S at 2.43 to 2.48 Å, where Ge had 3 S at 2.42 Å and 2 Ge at 2.86 Å (of which 2 Ge are now 3.31 to 3.41 Å away and 1 S is now 3.56 Å away), and lies 1.1 Å off the site.", "These energies put the crystal 50 meV per atom above its competing phases of other formulas, so it is taken as level with them, which narrows the chemical potentials' range or fixes them.", "The remaining notes are on the crystal's structure and ground state.", "Another structure of this formula, a measured one (COD 2107064) in space group Pnma, whose strongest bonds, judged by their lengths, form layers, lies 30 meV per atom below the crystal.", "In r²SCAN+rVV10, a gap as narrow as this crystal's is often half the real one, or less."]}, "run_times": {"this_property": ["Our DFT code, r²SCAN single point, 2 runs (4 atoms): 4 s (96 k-points) and 8 s (420 k-points) on 4 vCPUs (AMD EPYC).", "Our DFT code, r²SCAN single point with band energies, 4 runs (4 atoms, 270 k-points): from 5 s (bands at 20 k-points) to 10 s (bands at 390 k-points) on 4 vCPUs (AMD EPYC), summing to 29 s.", "Our DFT code, HSE06 single point with band energies, 3 runs (4 atoms, 180 k-points): from 54 s (bands at 5 k-points) to 69 s (bands at 10 k-points) on 16 vCPUs (AMD EPYC), summing to 3.0 min.", "Our DFT code, r²SCAN single point with band energies (4 atoms, 200 k-points, bands at 4 k-points): 6 s on 4 vCPUs (AMD EPYC).", "Our DFT code, r²SCAN DFPT Γ-point phonons, permittivity and Born charges with their ground state (4 atoms, 420 k-points, further k-points of its own for the field's response): 32 s on 16 vCPUs (AMD EPYC).", "pydefect, finite-size charge corrections, 9 runs: 2 s each on 4 vCPUs (Intel Xeon), summing to 18 s.", "Its runs, timed or not, include those on the perfect crystal, and any on an element, but not those behind its hull of competing phases."]}}